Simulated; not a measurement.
{"formula": "Mo2GaB", "space_group": "P6_3/mmc", "property": "plasma frequency and Fermi velocity", "method": {"name": "r²SCAN", "program": "The DFT code and BoltzTraP2 26.3.1", "known_error": "In our tests on 28 metals, its plasma frequencies missed the measured ones by 13% in the median and were mostly too high, most of all in the magnets Fe and FeSn, at 1.7 and 2.6 times the measured."}, "notes": ["BoltzTraP2 interpolated the bands from 192 irreducible k-points. The sums over the Fermi surface are at 300 K, without spin–orbit coupling. The plasma frequency is Drude's, unscreened. All electrons are taken to have one mean free path λ, which isn't calculated. Correlations that make electrons heavier are left out."], "structure": {"cell": {"a": 3.137, "c": 12.699}, "sites": [["Mo", "4f", "1/3", "2/3", 0.5935], ["Ga", "2c", "1/3", "2/3", 0.25], ["B", "2a", 0, 0, 0]], "relaxed_in": "r²SCAN", "starting_structure": "a calculated one from the Open Quantum Materials Database"}, "values": {"plasma_frequency_eV": 4.13, "rms_fermi_velocity_1e5_m_per_s": 4.23, "resistivity_times_mean_free_path_1e-16_ohm_m2": 13.5, "lowest_plasma_frequency_eV": 3.52, "highest_plasma_frequency_eV": 4.4, "resistivity_times_mean_free_path_along_best_axis_1e-16_ohm_m2": 11.7, "resistivity_times_mean_free_path_along_worst_axis_1e-16_ohm_m2": 19.8}, "ground_state": {"method": "r²SCAN", "program": "dft", "energy_above_hull_meV_per_atom": 97, "magnetic_order": "none"}, "notes_on_the_results": {"notes": ["The plasma frequency is 4.40 eV in the ab plane and 3.52 along c, with a root mean square of 4.13. On their own k-mesh, these sums have 0.49 states per eV and atom at the Fermi level.", "The resistivity times λ is 11.7 × 10⁻¹⁶ Ω m² in the ab plane and 19.8 along c, with a harmonic mean of 13.5."]}, "run_times": {"this_property": ["r²SCAN single point with band energies, 2 runs (8 atoms, 441 k-points): 9 s (bands at 81 k-points) and 11 s (bands at 192 k-points) on 4 vCPUs (AMD EPYC).", "r²SCAN single point with band energies (8 atoms, 441 k-points, bands at 320 k-points): 10 s on 16 vCPUs (AMD EPYC).", "BoltzTraP2, band interpolation and Boltzmann transport, 2 runs (8 atoms, 6 bands): 6 s (81 irreducible k-points) and 6 s (192 irreducible k-points) on 4 vCPUs (AMD EPYC).", "Together these used 4.8 vCPU-minutes."]}}